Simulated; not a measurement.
{"formula": "LiBi2RuO6", "space_group": "P2_1/c", "property": "electric field gradients and quadrupole couplings", "method": {"name": "r²SCAN", "program": "dft", "known_error": "In our tests on 74 crystals, none a known magnet or with a U, 83 quadrupole couplings lay typically 10% from the measured ones, but small ones can be far off, and in four salts with nearly degenerate d orbitals Fe's Mössbauer splittings were mostly 1.6 to 3 times too large."}, "notes": ["The gradients are for atoms at rest. Vzz is the tensor's principal value of largest size. A coupling is the size of eQVzz/h, for the isotope's tabulated quadrupole moment Q (Stone, IAEA, INDC(NDS)-0833, 2021, and for Bi arXiv:2503.19488). A site's number counts its element's sites in the structure's order. The gradients are calculated with harder PAW data than usual, which can change the gradients at elements other than Bi by about a tenth.", "Spin–orbit coupling is left out, which can move the gradients at and beside Bi. In our tests it moved some heavy elements' by next to nothing, and Bi's in Bi₂Se₃ by over half.", "The gradients are those of the magnetic state, whose order, uneven filling of the orbitals or slight distortion can give a site a gradient or an asymmetry that the structure's symmetry forbids. Where it makes a site's atoms differ, the largest is given. An NQR line leaves out the hyperfine field of that order, which would split it.", "The remaining notes are on the crystal's structure and ground state.", "With spin–orbit coupling a gap in r²SCAN is usually too narrow, so it needn't be nearer the real one than the gap without.", "The magnetic orders were compared without spin–orbit coupling, which is strong on Ru, and can change which is lowest.", "r²SCAN can choose the wrong magnetic order, or give one to a crystal that really has none."], "caution": "Some of these results are doubtful; see the notes after them.", "structure": {"cell": {"a": 5.414, "b": 5.851, "c": 9.384, "beta": 124.8}, "sites": [["Li", "2a", 0, 0, 0], ["Bi", "4e", 0.2338, 0.0633, 0.7413], ["Ru", "2d", 0.5, 0, 0.5], ["O", "4e", 0.154, 0.1714, 0.4613], ["O", "4e", 0.2666, 0.7192, 0.4404], ["O", "4e", 0.3648, 0.0423, 0.258]], "relaxed_in": "r²SCAN", "starting_structure": "a guess, made by putting other elements into another crystal's structure, and relaxing or resizing it with learned potentials"}, "values": {"sites": {"Li": {"Vzz_1e21_V_per_m2": -0.07, "asymmetry": 0.85, "isotope": "7Li", "quadrupole_coupling_size_MHz": 0.068, "highest_NQR_line_MHz": 0.038}, "Bi": {"Vzz_1e21_V_per_m2": -9.16, "asymmetry": 0.59, "Vzz_axis": "at 46° to its shortest bond (to O)", "isotope": "209Bi", "quadrupole_coupling_size_MHz": 93.5, "highest_NQR_line_MHz": 15.1}, "Ru": {"Vzz_1e21_V_per_m2": -3.17, "asymmetry": 0.57, "isotope": "101Ru", "quadrupole_coupling_size_MHz": 35.3, "highest_NQR_line_MHz": 10.0}, "O1": {"Vzz_1e21_V_per_m2": 3.06, "asymmetry": 0.75, "isotope": "17O", "quadrupole_coupling_size_MHz": 1.89, "highest_NQR_line_MHz": 0.522}, "O2": {"Vzz_1e21_V_per_m2": 4.08, "asymmetry": 0.78, "isotope": "17O", "quadrupole_coupling_size_MHz": 2.52, "highest_NQR_line_MHz": 0.693}, "O3": {"Vzz_1e21_V_per_m2": -4.82, "asymmetry": 0.67, "isotope": "17O", "quadrupole_coupling_size_MHz": 2.99, "highest_NQR_line_MHz": 0.834}}}, "ground_state": {"method": "r²SCAN", "program": "dft", "energy_above_hull_meV_per_atom": 9, "magnetic_order": "antiferromagnetic"}, "notes_on_the_results": {"notes": ["By Löwdin's projections, Bi's p orbital along the axis of Vzz holds 0.53 electrons, and the two across it 0.53 each on average. These counts move charge from anions to cations, so they compare only between sites with like neighbours, and to about 0.03 electron. In our tests an imbalance of under 0.2 electron followed the gradient poorly.", "Where the asymmetry is near 1, Vzz's sign and axis say little.", "The remaining notes are on the crystal's structure and ground state.", "Without a U, the gap in r²SCAN of a compound with moments on an open d shell can be several times too narrow."]}, "run_times": {"this_property": ["r²SCAN single point with electric field gradients (20 atoms, 160 k-points, spin-polarised, 800 eV cutoff): 2.1 min on 16 vCPUs (Intel Xeon).", "r²SCAN single point (20 atoms, 160 k-points, spin-polarised): 61 s on 16 vCPUs (Intel Xeon).", "Together these used 50 vCPU-minutes."]}}